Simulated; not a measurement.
{"formula": "Y2Ag7", "space_group": "Cmcm", "property": "plasma frequency and Fermi velocity", "method": {"name": "r²SCAN", "program": "The DFT code and BoltzTraP2 26.3.1", "known_error": "In our tests on 28 metals, its plasma frequencies missed the measured ones by 13% in the median and were mostly too high, most of all in the magnets Fe and FeSn, at 1.7 and 2.6 times the measured."}, "notes": ["BoltzTraP2 interpolated the bands from 14056 irreducible k-points. The sums over the Fermi surface are at 300 K, without spin–orbit coupling. The plasma frequency is Drude's, unscreened. All electrons are taken to have one mean free path λ, which isn't calculated. Correlations that make electrons heavier are left out."], "structure": {"cell": {"a": 9.397, "b": 5.433, "c": 14.087}, "sites": [["Y", "8f", 0, 0.1943, 0.114], ["Ag", "4c", 0, 0.681, 0.25], ["Ag", "8g", 0.2476, 0.9362, 0.25], ["Ag", "16h", 0.1608, 0.3121, 0.5748]], "relaxed_in": "r²SCAN", "starting_structure": "a calculated one from the Alexandria database"}, "values": {"plasma_frequency_eV": 3.36, "rms_fermi_velocity_1e5_m_per_s": 3.6, "resistivity_times_mean_free_path_1e-16_ohm_m2": 17.8, "lowest_plasma_frequency_eV": 2.8, "highest_plasma_frequency_eV": 3.76, "resistivity_times_mean_free_path_along_best_axis_1e-16_ohm_m2": 15.4, "resistivity_times_mean_free_path_along_worst_axis_1e-16_ohm_m2": 23.2}, "ground_state": {"method": "r²SCAN", "program": "dft", "energy_above_hull_meV_per_atom": 27, "magnetic_order": "none"}, "notes_on_the_results": {"notes": ["The plasma frequency is 3.76 eV along c, 3.44 along a and 2.80 along b, with a root mean square of 3.36. On their own k-mesh, these sums have 0.66 states per eV and atom at the Fermi level.", "The resistivity times λ is 15.4 × 10⁻¹⁶ Ω m² along c, 16.5 along a and 23.2 along b, with a harmonic mean of 17.8."]}, "run_times": {"this_property": ["r²SCAN single point with band energies, 55 runs (18 atoms, 120 k-points): from 16 s (bands at 54 k-points) to 2.2 min (bands at 320 k-points) on 16 vCPUs, summing to 64 min.", "BoltzTraP2, band interpolation and Boltzmann transport, 5 runs (18 atoms): from 3 s (12 bands, 54 irreducible k-points) to 33 s (13 bands, 1,940 irreducible k-points) on 4 vCPUs (AMD EPYC), summing to 51 s.", "BoltzTraP2, band interpolation and Boltzmann transport, 2 runs (18 atoms, 13 bands): 94 s (5,084 irreducible k-points) and 13 min (14,056 irreducible k-points) on 32 vCPUs.", "Together these used 25 vCPU-hours."]}}